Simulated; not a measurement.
{"material": "amorphous Nb₀.₇Si₀.₃O₂.₃₅ on GaN", "family": "amorphous insulators on GaN and silicon carbide", "design": {"channel": "GaN", "host": "Nb", "guest": "Si", "share": 0.3, "nitrogen": 0}, "what": "one periodic stack of amorphous Nb₀.₇Si₀.₃O₂.₃₅ and GaN(0001), with two interfaces", "formula": "Ga120Nb24H18N120O89Si10", "method": "Quenched from the melt with the learned potential PET-MAD, and partly relaxed in r²SCAN with the channel's inner planes held. The barriers use this stack's line-up, HSE06 edges for the channel, and dielectric-dependent PBE0 edges for the vibrating glass. The channel is two mirrored halves, whose backs are capped with hydrogen and face each other across a gap.", "check_against_measurements": {"summary": "Barriers for holes were compared with 18 photoemission values from three groups, mostly of simple oxides on GaN. A change of insulator within one group's values was 0.63 eV off, against 1.03 eV for predicting no change, but among the metal oxides alone it was hardly better than predicting no change. Barriers for electrons failed the same check (1.6 eV off, no better than no change), and oxynitrides, the interface's own dipole and the other properties are unchecked.", "properties": {"barrier for holes": {"bar": "missed, with an error in a change of 0.63 eV, where 0.5 was allowed and predicting no change gives 1.03", "least_change_taken_as_resolved": "0.65 eV"}}, "failed": {"barrier for electrons": "an error in a change of 1.63 eV, against a bar of 0.50 and 1.60 for predicting no change"}}, "known_limit": "Against 12 measured cases on GaN and SiC, ten of this method's conduction edges were within about 0.8 eV, as often high as low. MgO's was about 3 eV too low, and that of an oxide of Al and Ti 1.5 eV too high. So a change in the barrier for electrons between insulators was no better than predicting none.", "caveats": ["By our own rule, a cell is partly crystallised if its cations' strongest Bragg peak is over half a perfect crystal's. Glassy ones have 0.15 to 0.4 of it, and some lie between.", "The hybrid's gaps of these glasses can miss those of real films by about 2 eV either way. Silica's is 9.9 eV against a measured 8.9 (Afanas'ev and Stesmans, 2000), and MgO's barriers on GaN are 2.3 eV for holes and 0.1 for electrons, against a measured 1.2 and 2.8 (Supardan and colleagues, 2019)."], "quench_ps": 13.8, "partly_crystallised": false, "strongest_bragg_peak_of_the_cations": 0.207, "barriers_ev": {"electrons": 0.906, "holes": 1.653}, "r2scan_gap_at_one_k_point_ev": 2.089, "largest_force_left_ev_angstrom": 0.127, "structure_from_learned_potential": {"lattice_angstrom": [[9.567, 5.524, 0.0], [-9.567, 5.524, 0.0], [0.0, 0.0, 49.799]], "sites_fractional": [["Ga", 0.0096, 0.5059, 0.5645], ["Ga", 0.1666, 0.8385, 0.564], ["Ga", 0.9985, 0.0035, 0.5622], ["Ga", 0.1728, 0.3376, 0.564], ["Ga", 0.3375, 0.6716, 0.5636], ["Ga", 0.337, 0.1707, 0.5619], ["Ga", 0.5033, 0.5039, 0.5645], ["Ga", 0.6667, 0.8368, 0.5637], ["Ga", 0.5006, 0.9993, 0.5647], ["Ga", 0.6735, 0.3421, 0.5646], ["Ga", 0.8382, 0.6738, 0.564], ["Ga", 0.8358, 0.1695, 0.5631], ["N", 0.1718, 0.6741, 0.5509], ["N", 0.3357, 0.003, 0.5511], ["N", 0.1677, 0.1694, 0.5505], ["N", 0.338, 0.5041, 0.5508], ["N", 0.5013, 0.8358, 0.5494], ["N", 0.5063, 0.3389, 0.5506], ["N", 0.6698, 0.6693, 0.5513], ["N", 0.8323, 0.0017, 0.5499], ["N", 0.6675, 0.1717, 0.5522], ["N", 0.8422, 0.5074, 0.5516], ["N", 0.0, 0.8375, 0.5496], ["N", 0.005, 0.3372, 0.5508], ["Ga", 0.1676, 0.6678, 0.5117], ["Ga", 0.3338, 0.9997, 0.5117], ["Ga", 0.1665, 0.1671, 0.5113], ["Ga", 0.3342, 0.5008, 0.5116], ["Ga", 0.5, 0.8335, 0.5112], ["Ga", 0.5015, 0.3348, 0.5115], ["Ga", 0.6671, 0.6671, 0.5119], ["Ga", 0.8326, 0.9997, 0.5112], ["Ga", 0.6662, 0.1671, 0.5122], ["Ga", 0.8351, 0.5013, 0.5119], ["Ga", 0.9998, 0.8335, 0.5111], ["Ga", 0.0009, 0.334, 0.5117], ["N", 0.0, 0.5, 0.4984], ["N", 0.1667, 0.8333, 0.4984], ["N", 0.0, 0.0, 0.4984], ["N", 0.1667, 0.3333, 0.4984], ["N", 0.3333, 0.6667, 0.4984], ["N", 0.3333, 0.1667, 0.4984], ["N", 0.5, 0.5, 0.4984], ["N", 0.6667, 0.8333, 0.4984], ["N", 0.5, 0.0, 0.4984], ["N", 0.6667, 0.3333, 0.4984], ["N", 0.8333, 0.6667, 0.4984], ["N", 0.8333, 0.1667, 0.4984], ["Ga", 0.0, 0.5, 0.4591], ["Ga", 0.1667, 0.8333, 0.4591], ["Ga", 0.0, 0.0, 0.4591], ["Ga", 0.1667, 0.3333, 0.4591], ["Ga", 0.3333, 0.6667, 0.4591], ["Ga", 0.3333, 0.1667, 0.4591], ["Ga", 0.5, 0.5, 0.4591], ["Ga", 0.6667, 0.8333, 0.4591], ["Ga", 0.5, 0.0, 0.4591], ["Ga", 0.6667, 0.3333, 0.4591], ["Ga", 0.8333, 0.6667, 0.4591], ["Ga", 0.8333, 0.1667, 0.4591], ["N", 0.1667, 0.6667, 0.4463], ["N", 0.3333, 1.0, 0.4463], ["N", 0.1667, 0.1667, 0.4463], ["N", 0.3333, 0.5, 0.4463], ["N", 0.5, 0.8333, 0.4463], ["N", 0.5, 0.3333, 0.4463], ["N", 0.6667, 0.6667, 0.4463], ["N", 0.8333, 1.0, 0.4463], ["N", 0.6667, 0.1667, 0.4463], ["N", 0.8333, 0.5, 0.4463], ["N", 0.0, 0.8333, 0.4463], ["N", 1.0, 0.3333, 0.4463], ["Ga", 0.1667, 0.6667, 0.407], ["Ga", 0.3333, 1.0, 0.407], ["Ga", 0.1667, 0.1667, 0.407], ["Ga", 0.3333, 0.5, 0.407], ["Ga", 0.5, 0.8333, 0.407], ["Ga", 0.5, 0.3333, 0.407], ["Ga", 0.6667, 0.6667, 0.407], ["Ga", 0.8333, 1.0, 0.407], ["Ga", 0.6667, 0.1667, 0.407], ["Ga", 0.8333, 0.5, 0.407], ["Ga", 0.0, 0.8333, 0.407], ["Ga", 1.0, 0.3333, 0.407], ["N", 0.0, 0.5, 0.3941], ["N", 0.1667, 0.8333, 0.3941], ["N", 0.0, 0.0, 0.3941], ["N", 0.1667, 0.3333, 0.3941], ["N", 0.3333, 0.6667, 0.3941], ["N", 0.3333, 0.1667, 0.3941], ["N", 0.5, 0.5, 0.3941], ["N", 0.6667, 0.8333, 0.3941], ["N", 0.5, 0.0, 0.3941], ["N", 0.6667, 0.3333, 0.3941], ["N", 0.8333, 0.6667, 0.3941], ["N", 0.8333, 0.1667, 0.3941], ["Ga", 0.0, 0.5, 0.3548], ["Ga", 0.1667, 0.8333, 0.3548], ["Ga", 0.0, 0.0, 0.3548], ["Ga", 0.1667, 0.3333, 0.3548], ["Ga", 0.3333, 0.6667, 0.3548], ["Ga", 0.3333, 0.1667, 0.3548], ["Ga", 0.5, 0.5, 0.3548], ["Ga", 0.6667, 0.8333, 0.3548], ["Ga", 0.5, 0.0, 0.3548], ["Ga", 0.6667, 0.3333, 0.3548], ["Ga", 0.8333, 0.6667, 0.3548], ["Ga", 0.8333, 0.1667, 0.3548], ["N", 0.1667, 0.6667, 0.3419], ["N", 0.3333, 1.0, 0.3419], ["N", 0.1667, 0.1667, 0.3419], ["N", 0.3333, 0.5, 0.3419], ["N", 0.5, 0.8333, 0.3419], ["N", 0.5, 0.3333, 0.3419], ["N", 0.6667, 0.6667, 0.3419], ["N", 0.8333, 1.0, 0.3419], ["N", 0.6667, 0.1667, 0.3419], ["N", 0.8333, 0.5, 0.3419], ["N", 0.0, 0.8333, 0.3419], ["N", 1.0, 0.3333, 0.3419], ["H", 0.3333, 1.0, 0.3215], ["H", 0.1667, 0.1667, 0.3215], ["H", 0.3333, 0.5, 0.3215], ["H", 0.5, 0.8333, 0.3215], ["H", 0.6667, 0.6667, 0.3215], ["H", 0.6667, 0.1667, 0.3215], ["H", 0.8333, 0.5, 0.3215], ["H", 0.0, 0.8333, 0.3215], ["H", 1.0, 0.3333, 0.3215], ["Ga", 0.9972, 0.5018, 0.0041], ["Ga", 0.1658, 0.8359, 0.0009], ["Ga", 0.9969, 0.0016, 0.9989], ["Ga", 0.1606, 0.3341, 0.999], ["Ga", 0.3285, 0.6664, 0.0009], ["Ga", 0.3316, 0.1667, 0.0006], ["Ga", 0.4961, 0.5011, 0.9992], ["Ga", 0.6606, 0.8325, 1.0], ["Ga", 0.4946, 0.9984, 0.0023], ["Ga", 0.6672, 0.3305, 1.0], ["Ga", 0.8272, 0.6635, 0.0003], ["Ga", 0.8274, 0.1669, 0.998], ["N", 0.1663, 0.6701, 0.0143], ["N", 0.3296, 0.0016, 0.0152], ["N", 0.1634, 0.1685, 0.012], ["N", 0.328, 0.4976, 0.0125], ["N", 0.4954, 0.8305, 0.0135], ["N", 0.5015, 0.3367, 0.0116], ["N", 0.6625, 0.667, 0.0126], ["N", 0.8284, 0.9999, 0.0115], ["N", 0.6646, 0.1643, 0.0134], ["N", 0.8287, 0.4999, 0.0137], ["N", 0.994, 0.833, 0.0116], ["N", 0.9936, 0.3307, 0.013], ["Ga", 0.1679, 0.6682, 0.0529], ["Ga", 0.3329, 0.0003, 0.053], ["Ga", 0.1664, 0.1669, 0.0516], ["Ga", 0.3325, 0.4993, 0.0518], ["Ga", 0.4995, 0.8328, 0.0524], ["Ga", 0.5004, 0.3339, 0.0515], ["Ga", 0.6659, 0.6667, 0.0519], ["Ga", 0.8326, 0.0003, 0.0514], ["Ga", 0.6672, 0.1665, 0.0522], ["Ga", 0.8321, 0.4999, 0.0527], ["Ga", 0.9994, 0.8337, 0.0516], ["Ga", 0.9991, 0.3317, 0.0521], ["N", 0.0, 0.5, 0.065], ["N", 0.1667, 0.8333, 0.065], ["N", 0.0, 0.0, 0.065], ["N", 0.1667, 0.3333, 0.065], ["N", 0.3333, 0.6667, 0.065], ["N", 0.3333, 0.1667, 0.065], ["N", 0.5, 0.5, 0.065], ["N", 0.6667, 0.8333, 0.065], ["N", 0.5, 0.0, 0.065], ["N", 0.6667, 0.3333, 0.065], ["N", 0.8333, 0.6667, 0.065], ["N", 0.8333, 0.1667, 0.065], ["Ga", 0.0, 0.5, 0.1043], ["Ga", 0.1667, 0.8333, 0.1043], ["Ga", 0.0, 0.0, 0.1043], ["Ga", 0.1667, 0.3333, 0.1043], ["Ga", 0.3333, 0.6667, 0.1043], ["Ga", 0.3333, 0.1667, 0.1043], ["Ga", 0.5, 0.5, 0.1043], ["Ga", 0.6667, 0.8333, 0.1043], ["Ga", 0.5, 0.0, 0.1043], ["Ga", 0.6667, 0.3333, 0.1043], ["Ga", 0.8333, 0.6667, 0.1043], ["Ga", 0.8333, 0.1667, 0.1043], ["N", 0.1667, 0.6667, 0.1172], ["N", 0.3333, 1.0, 0.1172], ["N", 0.1667, 0.1667, 0.1172], ["N", 0.3333, 0.5, 0.1172], ["N", 0.5, 0.8333, 0.1172], ["N", 0.5, 0.3333, 0.1172], ["N", 0.6667, 0.6667, 0.1172], ["N", 0.8333, 1.0, 0.1172], ["N", 0.6667, 0.1667, 0.1172], ["N", 0.8333, 0.5, 0.1172], ["N", 0.0, 0.8333, 0.1172], ["N", 1.0, 0.3333, 0.1172], ["Ga", 0.1667, 0.6667, 0.1565], ["Ga", 0.3333, 1.0, 0.1565], ["Ga", 0.1667, 0.1667, 0.1565], ["Ga", 0.3333, 0.5, 0.1565], ["Ga", 0.5, 0.8333, 0.1565], ["Ga", 0.5, 0.3333, 0.1565], ["Ga", 0.6667, 0.6667, 0.1565], ["Ga", 0.8333, 1.0, 0.1565], ["Ga", 0.6667, 0.1667, 0.1565], ["Ga", 0.8333, 0.5, 0.1565], ["Ga", 0.0, 0.8333, 0.1565], ["Ga", 1.0, 0.3333, 0.1565], ["N", 0.0, 0.5, 0.1693], ["N", 0.1667, 0.8333, 0.1693], ["N", 0.0, 0.0, 0.1693], ["N", 0.1667, 0.3333, 0.1693], ["N", 0.3333, 0.6667, 0.1693], ["N", 0.3333, 0.1667, 0.1693], ["N", 0.5, 0.5, 0.1693], ["N", 0.6667, 0.8333, 0.1693], ["N", 0.5, 0.0, 0.1693], ["N", 0.6667, 0.3333, 0.1693], ["N", 0.8333, 0.6667, 0.1693], ["N", 0.8333, 0.1667, 0.1693], ["Ga", 0.0, 0.5, 0.2086], ["Ga", 0.1667, 0.8333, 0.2086], ["Ga", 0.0, 0.0, 0.2086], ["Ga", 0.1667, 0.3333, 0.2086], ["Ga", 0.3333, 0.6667, 0.2086], ["Ga", 0.3333, 0.1667, 0.2086], ["Ga", 0.5, 0.5, 0.2086], ["Ga", 0.6667, 0.8333, 0.2086], ["Ga", 0.5, 0.0, 0.2086], ["Ga", 0.6667, 0.3333, 0.2086], ["Ga", 0.8333, 0.6667, 0.2086], ["Ga", 0.8333, 0.1667, 0.2086], ["N", 0.1667, 0.6667, 0.2215], ["N", 0.3333, 1.0, 0.2215], ["N", 0.1667, 0.1667, 0.2215], ["N", 0.3333, 0.5, 0.2215], ["N", 0.5, 0.8333, 0.2215], ["N", 0.5, 0.3333, 0.2215], ["N", 0.6667, 0.6667, 0.2215], ["N", 0.8333, 1.0, 0.2215], ["N", 0.6667, 0.1667, 0.2215], ["N", 0.8333, 0.5, 0.2215], ["N", 0.0, 0.8333, 0.2215], ["N", 1.0, 0.3333, 0.2215], ["H", 0.3333, 1.0, 0.2419], ["H", 0.1667, 0.1667, 0.2419], ["H", 0.3333, 0.5, 0.2419], ["H", 0.5, 0.8333, 0.2419], ["H", 0.6667, 0.6667, 0.2419], ["H", 0.6667, 0.1667, 0.2419], ["H", 0.8333, 0.5, 0.2419], ["H", 0.0, 0.8333, 0.2419], ["H", 1.0, 0.3333, 0.2419], ["O", 0.2068, 0.3527, 0.6011], ["O", 0.9927, 0.9856, 0.7274], ["O", 0.3015, 0.3824, 0.73], ["Nb", 0.4311, 0.6435, 0.663], ["O", 0.8351, 0.172, 0.9597], ["O", 0.1032, 0.9218, 0.9113], ["O", 0.062, 0.5162, 0.6], ["Nb", 0.7283, 0.5771, 0.9292], ["O", 0.4407, 0.6331, 0.6994], ["Nb", 0.9567, 0.1415, 0.6267], ["O", 0.7826, 0.6848, 0.7806], ["O", 0.6061, 0.6381, 0.9158], ["Nb", 0.1357, 0.5388, 0.9414], ["Nb", 0.4878, 0.5182, 0.7297], ["O", 0.4882, 0.5258, 0.9622], ["O", 0.4849, 0.7694, 0.8098], ["O", 0.0055, 0.217, 0.7461], ["Nb", 0.7701, 0.2762, 0.9325], ["O", 0.4072, 0.7055, 0.8591], ["Si", 0.9827, 0.8501, 0.7127], ["O", 0.3475, 0.1989, 0.5982], ["O", 0.9902, 0.7584, 0.7374], ["O", 0.1191, 0.9026, 0.6937], ["Nb", 0.8968, 0.2222, 0.8727], ["O", 0.9869, 0.6113, 0.8327], ["Nb", 0.6683, 0.3242, 0.7581], ["O", 0.8916, 0.6755, 0.9096], ["O", 0.1273, 0.3401, 0.9618], ["O", 0.5251, 0.3685, 0.6433], ["O", 0.3577, 0.0125, 0.9233], ["O", 0.4944, 0.1551, 0.7612], ["Si", 0.0972, 0.7625, 0.8436], ["O", 0.8412, 0.7652, 0.6949], ["Nb", 0.8986, 0.6205, 0.7633], ["O", 0.795, 0.2879, 0.8881], ["O", 0.3393, 0.1458, 0.9645], ["O", 0.3839, 0.2812, 0.8986], ["O", 0.5508, 0.4184, 0.7494], ["O", 0.3341, 0.1244, 0.6521], ["O", 0.0244, 0.8887, 0.6436], ["O", 0.6184, 0.6587, 0.6572], ["O", 0.7162, 0.3182, 0.9648], ["O", 0.2533, 0.8032, 0.8332], ["O", 0.6176, 0.8083, 0.9629], ["O", 0.3557, 0.0172, 0.8758], ["O", 0.4564, 0.8054, 0.9153], ["Si", 0.1339, 0.0509, 0.8338], ["Nb", 0.4819, 0.9661, 0.9], ["O", 0.147, 0.1739, 0.6402], ["O", 0.3586, 0.4365, 0.8597], ["O", 0.2087, 0.5205, 0.8199], ["Si", 0.8957, 0.2208, 0.7672], ["O", 0.2412, 0.6133, 0.6537], ["Nb", 0.3437, 0.2957, 0.6273], ["O", 0.6283, 0.1002, 0.92], ["O", 0.0268, 0.5398, 0.9679], ["O", 0.9885, 0.3624, 0.7839], ["O", 0.2263, 0.8938, 0.7765], ["O", 0.1309, 0.6821, 0.9217], ["O", 0.7486, 0.4215, 0.7878], ["O", 0.2347, 0.1407, 0.7586], ["Nb", 0.1416, 0.1781, 0.732], ["Nb", 0.4905, 0.6703, 0.9412], ["O", 0.5449, 0.6667, 0.7572], ["O", 0.5349, 0.566, 0.8149], ["Si", 0.0598, 0.7613, 0.9056], ["O", 0.3147, 0.6425, 0.9626], ["O", 0.783, 0.5691, 0.6567], ["O", 0.3413, 0.463, 0.6441], ["O", 0.6361, 0.8287, 0.5996], ["Nb", 0.3303, 0.0672, 0.7831], ["O", 0.5004, 0.8168, 0.6443], ["Si", 0.8591, 0.0358, 0.8172], ["O", 0.1014, 0.7493, 0.8755], ["O", 0.3568, 0.6774, 0.6012], ["O", 0.9816, 0.9861, 0.5999], ["O", 0.1904, 0.8666, 0.9649], ["O", 0.8464, 0.0342, 0.6511], ["O", 0.0308, 0.6104, 0.7824], ["O", 0.9768, 0.3758, 0.9262], ["O", 0.9865, 0.0336, 0.9619], ["Nb", 0.0239, 0.4799, 0.8135], ["O", 0.2965, 0.5103, 0.9179], ["O", 0.096, 0.333, 0.8779], ["O", 0.8342, 0.099, 0.7899], ["O", 0.1673, 0.1089, 0.8647], ["O", 0.0234, 0.0858, 0.8198], ["Si", 0.719, 0.6345, 0.6784], ["O", 0.8476, 0.7029, 0.6031], ["Nb", 0.171, 0.4876, 0.6248], ["Si", 0.4992, 0.828, 0.6115], ["O", 0.6946, 0.4022, 0.9204], ["O", 0.1517, 0.2005, 0.9166], ["O", 0.816, 0.0753, 0.8458], ["O", 0.8533, 0.1598, 0.599], ["O", 0.7903, 0.6294, 0.9636], ["O", 0.9338, 0.3462, 0.839], ["O", 0.4842, 0.9574, 0.6004], ["Nb", 0.9994, 0.1722, 0.94], ["O", 0.0274, 0.3316, 0.6413], ["O", 0.4694, 0.0317, 0.8101], ["O", 0.5514, 0.9727, 0.8648], ["O", 0.8884, 0.1218, 0.9067], ["O", 0.7664, 0.2212, 0.7526], ["O", 0.2739, 0.1204, 0.8161], ["Nb", 0.1629, 0.0416, 0.6661], ["O", 0.1252, 0.8444, 0.5991], ["O", 0.6139, 0.5313, 0.7016], ["O", 0.4691, 0.9913, 0.9665], ["O", 0.0614, 0.8818, 0.8353], ["O", 0.1771, 0.169, 0.6948], ["O", 0.5192, 0.4959, 0.6018], ["Nb", 0.6354, 0.7111, 0.7915], ["Si", 0.3366, 0.0027, 0.9561], ["Nb", 0.2617, 0.0849, 0.8952], ["O", 0.8136, 0.4805, 0.7373], ["Nb", 0.2659, 0.3671, 0.8939], ["O", 0.7605, 0.8692, 0.8124], ["Si", 0.996, 0.852, 0.6121], ["Nb", 0.674, 0.5094, 0.6236], ["O", 0.7107, 0.4008, 0.6011], ["Nb", 0.3851, 0.5781, 0.8354], ["Nb", 0.4477, 0.8918, 0.8315]]}, "structure_after_r2scan": {"lattice_angstrom": [[9.567, 5.524, 0.0], [-9.567, 5.524, 0.0], [0.0, 0.0, 49.799]], "sites_fractional": [["Ga", 0.0089, 0.5031, 0.5646], ["Ga", 0.1661, 0.8347, 0.5636], ["Ga", 0.9988, 1.0, 0.5622], ["Ga", 0.1716, 0.3355, 0.5633], ["Ga", 0.3372, 0.6691, 0.5636], ["Ga", 0.3366, 0.1676, 0.5613], ["Ga", 0.5037, 0.5019, 0.5635], ["Ga", 0.666, 0.8337, 0.5637], ["Ga", 0.5002, 0.9961, 0.5649], ["Ga", 0.6724, 0.3386, 0.5641], ["Ga", 0.8372, 0.6705, 0.5636], ["Ga", 0.8378, 0.1665, 0.564], ["N", 0.1713, 0.6705, 0.5509], ["N", 0.3355, 0.9998, 0.551], ["N", 0.1671, 0.1671, 0.5504], ["N", 0.3377, 0.5022, 0.5507], ["N", 0.5008, 0.8333, 0.5494], ["N", 0.506, 0.3365, 0.5502], ["N", 0.67, 0.6675, 0.551], ["N", 0.8325, 0.9989, 0.5502], ["N", 0.6689, 0.1685, 0.5527], ["N", 0.8416, 0.5046, 0.5517], ["N", 0.9997, 0.8346, 0.5495], ["N", 0.0041, 0.335, 0.5508], ["Ga", 0.1675, 0.6673, 0.5117], ["Ga", 0.3338, 0.9991, 0.5116], ["Ga", 0.1662, 0.1668, 0.5111], ["Ga", 0.3342, 0.5008, 0.5115], ["Ga", 0.4999, 0.8332, 0.5112], ["Ga", 0.5015, 0.3345, 0.5112], ["Ga", 0.6673, 0.6672, 0.5117], ["Ga", 0.8327, 0.9995, 0.5113], ["Ga", 0.6666, 0.1665, 0.5123], ["Ga", 0.8351, 0.5011, 0.5119], ["Ga", 0.9997, 0.8332, 0.511], ["Ga", 0.0005, 0.3337, 0.5117], ["N", 0.0, 0.5, 0.4984], ["N", 0.1667, 0.8333, 0.4984], ["N", 0.0, 0.0, 0.4984], ["N", 0.1667, 0.3333, 0.4984], ["N", 0.3333, 0.6667, 0.4984], ["N", 0.3333, 0.1667, 0.4984], ["N", 0.5, 0.5, 0.4984], ["N", 0.6667, 0.8333, 0.4984], ["N", 0.5, 0.0, 0.4984], ["N", 0.6667, 0.3333, 0.4984], ["N", 0.8333, 0.6667, 0.4984], ["N", 0.8333, 0.1667, 0.4984], ["Ga", 0.0, 0.5, 0.4591], ["Ga", 0.1667, 0.8333, 0.4591], ["Ga", 0.0, 0.0, 0.4591], ["Ga", 0.1667, 0.3333, 0.4591], ["Ga", 0.3333, 0.6667, 0.4591], ["Ga", 0.3333, 0.1667, 0.4591], ["Ga", 0.5, 0.5, 0.4591], ["Ga", 0.6667, 0.8333, 0.4591], ["Ga", 0.5, 0.0, 0.4591], ["Ga", 0.6667, 0.3333, 0.4591], ["Ga", 0.8333, 0.6667, 0.4591], ["Ga", 0.8333, 0.1667, 0.4591], ["N", 0.1667, 0.6667, 0.4463], ["N", 0.3333, 1.0, 0.4463], ["N", 0.1667, 0.1667, 0.4463], ["N", 0.3333, 0.5, 0.4463], ["N", 0.5, 0.8333, 0.4463], ["N", 0.5, 0.3333, 0.4463], ["N", 0.6667, 0.6667, 0.4463], ["N", 0.8333, 1.0, 0.4463], ["N", 0.6667, 0.1667, 0.4463], ["N", 0.8333, 0.5, 0.4463], ["N", 0.0, 0.8333, 0.4463], ["N", 1.0, 0.3333, 0.4463], ["Ga", 0.1667, 0.6667, 0.407], ["Ga", 0.3333, 1.0, 0.407], ["Ga", 0.1667, 0.1667, 0.407], ["Ga", 0.3333, 0.5, 0.407], ["Ga", 0.5, 0.8333, 0.407], ["Ga", 0.5, 0.3333, 0.407], ["Ga", 0.6667, 0.6667, 0.407], ["Ga", 0.8333, 1.0, 0.407], ["Ga", 0.6667, 0.1667, 0.407], ["Ga", 0.8333, 0.5, 0.407], ["Ga", 0.0, 0.8333, 0.407], ["Ga", 1.0, 0.3333, 0.407], ["N", 0.0, 0.5, 0.3941], ["N", 0.1667, 0.8333, 0.3941], ["N", 0.0, 0.0, 0.3941], ["N", 0.1667, 0.3333, 0.3941], ["N", 0.3333, 0.6667, 0.3941], ["N", 0.3333, 0.1667, 0.3941], ["N", 0.5, 0.5, 0.3941], ["N", 0.6667, 0.8333, 0.3941], ["N", 0.5, 0.0, 0.3941], ["N", 0.6667, 0.3333, 0.3941], ["N", 0.8333, 0.6667, 0.3941], ["N", 0.8333, 0.1667, 0.3941], ["Ga", 0.0, 0.5, 0.3548], ["Ga", 0.1667, 0.8333, 0.3548], ["Ga", 0.0, 0.0, 0.3548], ["Ga", 0.1667, 0.3333, 0.3548], ["Ga", 0.3333, 0.6667, 0.3548], ["Ga", 0.3333, 0.1667, 0.3548], ["Ga", 0.5, 0.5, 0.3548], ["Ga", 0.6667, 0.8333, 0.3548], ["Ga", 0.5, 0.0, 0.3548], ["Ga", 0.6667, 0.3333, 0.3548], ["Ga", 0.8333, 0.6667, 0.3548], ["Ga", 0.8333, 0.1667, 0.3548], ["N", 0.1667, 0.6667, 0.3419], ["N", 0.3333, 1.0, 0.3419], ["N", 0.1667, 0.1667, 0.3419], ["N", 0.3333, 0.5, 0.3419], ["N", 0.5, 0.8333, 0.3419], ["N", 0.5, 0.3333, 0.3419], ["N", 0.6667, 0.6667, 0.3419], ["N", 0.8333, 1.0, 0.3419], ["N", 0.6667, 0.1667, 0.3419], ["N", 0.8333, 0.5, 0.3419], ["N", 0.0, 0.8333, 0.3419], ["N", 1.0, 0.3333, 0.3419], ["H", 0.3333, 1.0, 0.3215], ["H", 0.1667, 0.1667, 0.3215], ["H", 0.3333, 0.5, 0.3215], ["H", 0.5, 0.8333, 0.3215], ["H", 0.6667, 0.6667, 0.3215], ["H", 0.6667, 0.1667, 0.3215], ["H", 0.8333, 0.5, 0.3215], ["H", 0.0, 0.8333, 0.3215], ["H", 1.0, 0.3333, 0.3215], ["Ga", 0.9986, 0.5014, 0.0028], ["Ga", 0.1671, 0.8357, 0.9998], ["Ga", 0.998, 0.0003, 0.9985], ["Ga", 0.1619, 0.3332, 0.9985], ["Ga", 0.3288, 0.6647, 0.0006], ["Ga", 0.3333, 0.1662, 0.0002], ["Ga", 0.4967, 0.4988, 0.9999], ["Ga", 0.6614, 0.8306, 0.0], ["Ga", 0.4953, 0.9974, 0.0017], ["Ga", 0.6698, 0.3293, 0.9997], ["Ga", 0.8267, 0.661, 0.0004], ["Ga", 0.8296, 0.1661, 0.9975], ["N", 0.1669, 0.6698, 0.0136], ["N", 0.3303, 0.0004, 0.0148], ["N", 0.1646, 0.1676, 0.0117], ["N", 0.3283, 0.4966, 0.0126], ["N", 0.4959, 0.8296, 0.0131], ["N", 0.5035, 0.3347, 0.0117], ["N", 0.6632, 0.6656, 0.013], ["N", 0.8299, 0.9989, 0.0113], ["N", 0.6659, 0.1623, 0.0131], ["N", 0.831, 0.4986, 0.0136], ["N", 0.9951, 0.8316, 0.0112], ["N", 0.9953, 0.3308, 0.0125], ["Ga", 0.1676, 0.6681, 0.0525], ["Ga", 0.3329, 0.0001, 0.0528], ["Ga", 0.1665, 0.1671, 0.0514], ["Ga", 0.3322, 0.4991, 0.0519], ["Ga", 0.4994, 0.8328, 0.0522], ["Ga", 0.5008, 0.3335, 0.0516], ["Ga", 0.6661, 0.6666, 0.0521], ["Ga", 0.8328, 0.0003, 0.0513], ["Ga", 0.6672, 0.1661, 0.052], ["Ga", 0.8326, 0.4997, 0.0525], ["Ga", 0.9996, 0.8335, 0.0514], ["Ga", 0.9992, 0.332, 0.0518], ["N", 0.0, 0.5, 0.065], ["N", 0.1667, 0.8333, 0.065], ["N", 0.0, 0.0, 0.065], ["N", 0.1667, 0.3333, 0.065], ["N", 0.3333, 0.6667, 0.065], ["N", 0.3333, 0.1667, 0.065], ["N", 0.5, 0.5, 0.065], ["N", 0.6667, 0.8333, 0.065], ["N", 0.5, 0.0, 0.065], ["N", 0.6667, 0.3333, 0.065], ["N", 0.8333, 0.6667, 0.065], ["N", 0.8333, 0.1667, 0.065], ["Ga", 0.0, 0.5, 0.1043], ["Ga", 0.1667, 0.8333, 0.1043], ["Ga", 0.0, 0.0, 0.1043], ["Ga", 0.1667, 0.3333, 0.1043], ["Ga", 0.3333, 0.6667, 0.1043], ["Ga", 0.3333, 0.1667, 0.1043], ["Ga", 0.5, 0.5, 0.1043], ["Ga", 0.6667, 0.8333, 0.1043], ["Ga", 0.5, 0.0, 0.1043], ["Ga", 0.6667, 0.3333, 0.1043], ["Ga", 0.8333, 0.6667, 0.1043], ["Ga", 0.8333, 0.1667, 0.1043], ["N", 0.1667, 0.6667, 0.1172], ["N", 0.3333, 1.0, 0.1172], ["N", 0.1667, 0.1667, 0.1172], ["N", 0.3333, 0.5, 0.1172], ["N", 0.5, 0.8333, 0.1172], ["N", 0.5, 0.3333, 0.1172], ["N", 0.6667, 0.6667, 0.1172], ["N", 0.8333, 1.0, 0.1172], ["N", 0.6667, 0.1667, 0.1172], ["N", 0.8333, 0.5, 0.1172], ["N", 0.0, 0.8333, 0.1172], ["N", 1.0, 0.3333, 0.1172], ["Ga", 0.1667, 0.6667, 0.1565], ["Ga", 0.3333, 1.0, 0.1565], ["Ga", 0.1667, 0.1667, 0.1565], ["Ga", 0.3333, 0.5, 0.1565], ["Ga", 0.5, 0.8333, 0.1565], ["Ga", 0.5, 0.3333, 0.1565], ["Ga", 0.6667, 0.6667, 0.1565], ["Ga", 0.8333, 1.0, 0.1565], ["Ga", 0.6667, 0.1667, 0.1565], ["Ga", 0.8333, 0.5, 0.1565], ["Ga", 0.0, 0.8333, 0.1565], ["Ga", 1.0, 0.3333, 0.1565], ["N", 0.0, 0.5, 0.1693], ["N", 0.1667, 0.8333, 0.1693], ["N", 0.0, 0.0, 0.1693], ["N", 0.1667, 0.3333, 0.1693], ["N", 0.3333, 0.6667, 0.1693], ["N", 0.3333, 0.1667, 0.1693], ["N", 0.5, 0.5, 0.1693], ["N", 0.6667, 0.8333, 0.1693], ["N", 0.5, 0.0, 0.1693], ["N", 0.6667, 0.3333, 0.1693], ["N", 0.8333, 0.6667, 0.1693], ["N", 0.8333, 0.1667, 0.1693], ["Ga", 0.0, 0.5, 0.2086], ["Ga", 0.1667, 0.8333, 0.2086], ["Ga", 0.0, 0.0, 0.2086], ["Ga", 0.1667, 0.3333, 0.2086], ["Ga", 0.3333, 0.6667, 0.2086], ["Ga", 0.3333, 0.1667, 0.2086], ["Ga", 0.5, 0.5, 0.2086], ["Ga", 0.6667, 0.8333, 0.2086], ["Ga", 0.5, 0.0, 0.2086], ["Ga", 0.6667, 0.3333, 0.2086], ["Ga", 0.8333, 0.6667, 0.2086], ["Ga", 0.8333, 0.1667, 0.2086], ["N", 0.1667, 0.6667, 0.2215], ["N", 0.3333, 1.0, 0.2215], ["N", 0.1667, 0.1667, 0.2215], ["N", 0.3333, 0.5, 0.2215], ["N", 0.5, 0.8333, 0.2215], ["N", 0.5, 0.3333, 0.2215], ["N", 0.6667, 0.6667, 0.2215], ["N", 0.8333, 1.0, 0.2215], ["N", 0.6667, 0.1667, 0.2215], ["N", 0.8333, 0.5, 0.2215], ["N", 0.0, 0.8333, 0.2215], ["N", 1.0, 0.3333, 0.2215], ["H", 0.3333, 1.0, 0.2419], ["H", 0.1667, 0.1667, 0.2419], ["H", 0.3333, 0.5, 0.2419], ["H", 0.5, 0.8333, 0.2419], ["H", 0.6667, 0.6667, 0.2419], ["H", 0.6667, 0.1667, 0.2419], ["H", 0.8333, 0.5, 0.2419], ["H", 0.0, 0.8333, 0.2419], ["H", 1.0, 0.3333, 0.2419], ["O", 0.2065, 0.3507, 0.6005], ["O", 0.9772, 0.9727, 0.7252], ["O", 0.3003, 0.367, 0.7308], ["Nb", 0.4282, 0.6412, 0.6638], ["O", 0.8442, 0.1678, 0.9594], ["O", 0.1062, 0.9089, 0.9082], ["O", 0.0569, 0.5078, 0.6005], ["Nb", 0.7243, 0.5607, 0.9298], ["O", 0.4411, 0.6223, 0.7], ["Nb", 0.9742, 0.1356, 0.627], ["O", 0.7789, 0.6457, 0.7846], ["O", 0.5995, 0.6176, 0.9164], ["Nb", 0.1404, 0.5358, 0.9396], ["Nb", 0.4844, 0.4995, 0.7294], ["O", 0.4809, 0.5117, 0.9631], ["O", 0.4813, 0.7854, 0.8193], ["O", 0.0143, 0.205, 0.7469], ["Nb", 0.7767, 0.2667, 0.933], ["O", 0.3471, 0.7028, 0.8626], ["Si", 0.9623, 0.8293, 0.7136], ["O", 0.3461, 0.1939, 0.5975], ["O", 0.9659, 0.7458, 0.7403], ["O", 0.096, 0.8653, 0.6952], ["Nb", 0.8995, 0.2113, 0.8712], ["O", 0.9678, 0.5914, 0.8258], ["Nb", 0.6666, 0.3023, 0.755], ["O", 0.8899, 0.6678, 0.9121], ["O", 0.1313, 0.3349, 0.9612], ["O", 0.5088, 0.3516, 0.6416], ["O", 0.3639, 0.0171, 0.922], ["O", 0.499, 0.1316, 0.7604], ["Si", 0.0659, 0.74, 0.8397], ["O", 0.8191, 0.7398, 0.6964], ["Nb", 0.8969, 0.5923, 0.7633], ["O", 0.7941, 0.2682, 0.8874], ["O", 0.3441, 0.1479, 0.9641], ["O", 0.3826, 0.2641, 0.8917], ["O", 0.5499, 0.3968, 0.7482], ["O", 0.3232, 0.0289, 0.6581], ["O", 0.0144, 0.8677, 0.6435], ["O", 0.61, 0.6433, 0.6568], ["O", 0.7256, 0.3141, 0.9652], ["O", 0.2267, 0.8014, 0.8308], ["O", 0.6187, 0.7971, 0.9632], ["O", 0.3505, 0.9812, 0.8737], ["O", 0.4619, 0.7922, 0.9169], ["Si", 0.1114, 0.0211, 0.8296], ["Nb", 0.4852, 0.953, 0.9021], ["O", 0.1711, 0.1628, 0.6409], ["O", 0.3922, 0.4813, 0.8647], ["O", 0.2153, 0.5172, 0.8178], ["Si", 0.8924, 0.1966, 0.7658], ["O", 0.2379, 0.6128, 0.6547], ["Nb", 0.3399, 0.3041, 0.6239], ["O", 0.6355, 0.0888, 0.9214], ["O", 0.0317, 0.5364, 0.9665], ["O", 0.9714, 0.3218, 0.7876], ["O", 0.2402, 0.8655, 0.7733], ["O", 0.135, 0.675, 0.9178], ["O", 0.7504, 0.3952, 0.7849], ["O", 0.234, 0.1061, 0.755], ["Nb", 0.1427, 0.1561, 0.7306], ["Nb", 0.4893, 0.6576, 0.9421], ["O", 0.5518, 0.6483, 0.7575], ["O", 0.517, 0.5657, 0.8154], ["Si", 0.0524, 0.7458, 0.9029], ["O", 0.3152, 0.6386, 0.9625], ["O", 0.7714, 0.55, 0.6565], ["O", 0.3419, 0.47, 0.6428], ["O", 0.6332, 0.8214, 0.5995], ["Nb", 0.3291, 0.0387, 0.7807], ["O", 0.5018, 0.8126, 0.6446], ["Si", 0.8445, 0.0183, 0.8153], ["O", 0.0532, 0.716, 0.8716], ["O", 0.3536, 0.6732, 0.6015], ["O", 0.9881, 0.9789, 0.6], ["O", 0.1941, 0.8675, 0.9637], ["O", 0.8624, 0.0289, 0.651], ["O", 0.0393, 0.5761, 0.7773], ["O", 0.9817, 0.3719, 0.9249], ["O", 0.9913, 0.0249, 0.9612], ["Nb", 0.027, 0.4654, 0.812], ["O", 0.2928, 0.4997, 0.9189], ["O", 0.1091, 0.313, 0.8765], ["O", 0.8159, 0.0633, 0.7861], ["O", 0.1613, 0.0718, 0.8607], ["O", 0.0105, 0.0756, 0.8186], ["Si", 0.7042, 0.6122, 0.6783], ["O", 0.8421, 0.6932, 0.6028], ["Nb", 0.171, 0.4891, 0.6256], ["Si", 0.4981, 0.823, 0.6118], ["O", 0.696, 0.3879, 0.9203], ["O", 0.1686, 0.1931, 0.917], ["O", 0.8076, 0.0727, 0.8431], ["O", 0.8708, 0.1555, 0.5995], ["O", 0.7809, 0.6124, 0.9644], ["O", 0.9567, 0.3523, 0.8422], ["O", 0.4854, 0.9534, 0.6005], ["Nb", 0.0134, 0.1664, 0.9391], ["O", 0.0414, 0.3248, 0.6421], ["O", 0.4597, 0.0302, 0.8129], ["O", 0.5619, 0.9675, 0.8683], ["O", 0.9039, 0.1178, 0.9062], ["O", 0.7742, 0.2092, 0.7493], ["O", 0.2469, 0.0835, 0.8111], ["Nb", 0.1644, 0.0049, 0.6671], ["O", 0.1202, 0.8285, 0.5988], ["O", 0.5949, 0.4987, 0.6997], ["O", 0.4707, 0.9915, 0.9657], ["O", 0.02, 0.8516, 0.8305], ["O", 0.1946, 0.1483, 0.6954], ["O", 0.5177, 0.4945, 0.6011], ["Nb", 0.6419, 0.688, 0.7916], ["Si", 0.3397, 0.0052, 0.955], ["Nb", 0.2617, 0.0687, 0.8912], ["O", 0.8137, 0.4671, 0.7352], ["Nb", 0.2766, 0.3659, 0.893], ["O", 0.7522, 0.8495, 0.8128], ["Si", 0.9933, 0.8389, 0.612], ["Nb", 0.6677, 0.5007, 0.6232], ["O", 0.7032, 0.3922, 0.6009], ["Nb", 0.3803, 0.6024, 0.8384], ["Nb", 0.4226, 0.8993, 0.8379]]}, "definitions": "The barrier for holes is the channel's valence edge less the insulator's, and that for electrons is the insulator's conduction edge less the channel's. By our own rule, the glass's valence edge passes over one filled level for every 20 anions, which in oxides usually puts it 0.2 to 0.7 eV under the highest, and with nitrogen can put it further. Its conduction edge passes over up to as many empty levels that are spread over fewer than ten atoms.", "run_times": ["r²SCAN and HSE06 on the channel's crystal (4 atoms): 11 s on 16 vCPUs (Intel Xeon).", "melt, quench and vibrations of the glass with PET-MAD, 6 runs (104 atoms): 1,826 to 2,383 s each on 4 vCPUs (AMD EPYC, Intel Xeon).", "r²SCAN relaxation of the glass in the DFT code, 6 runs (104 atoms): 190 to 416 s each on 16 vCPUs (AMD EPYC).", "levels of the glass in the DFT code, once with HSE06 and twice with dielectric-dependent PBE0, 6 runs (104 atoms): 345 to 528 s each on 16 vCPUs (AMD EPYC).", "melt and quench of the insulator on the channel with PET-MAD, 10 runs (291 atoms): 692 to 1,938 s each on 16 vCPUs (AMD EPYC, Intel Xeon).", "r²SCAN relaxation of the stack in the DFT code, 10 runs (381 atoms): 486 to 2,155 s each on 16 vCPUs (AMD EPYC, Intel Xeon)."]}